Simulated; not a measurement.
{"formula": "Zr4N3", "space_group": "C2/m", "property": "Raman spectrum", "method": {"name": "harmonic modes at Γ, from force constants by perturbation theory in r²SCAN", "program": "The DFT code, with our own scripts for the modes and their symmetries", "known_error": "In our tests on 8 metals, half of 23 measured Raman lines were met within 2.1%, but three were 13 to 15% off."}, "notes": ["Only a few kinds of bond are examined in naming a mode's motion, so it may also stretch others.", "The lines' areas aren't calculated.", "The k-points can move a metal's low modes far: in our tests a denser mesh raised one by half in one metal, and made a large imaginary one real in another."], "caution": "Some of these results are doubtful; see the notes after them.", "structure": {"cell": {"a": 10.785, "b": 3.262, "c": 5.615, "beta": 100.8}, "sites": [["Zr", "4i", 0.132, 0, 0.3681], ["Zr", "4i", 0.3735, 0, 0.1187], ["N", "2a", 0, 0, 0], ["N", "4i", 0.249, 0, 0.7534]], "relaxed_in": "r²SCAN", "starting_structure": "a calculated one from the Open Quantum Materials Database"}, "values": {"lines_allowed_by_symmetry": 9, "strongest_line_cm-1": null, "strongest_line_percent_of_area": null, "strongest_line_efficiency_1e-9_per_cm_per_sr": null, "total_efficiency_1e-9_per_cm_per_sr": null, "lines": [{"frequency_cm-1": 159, "symmetry": "Ag", "kinetic_energy_and_motion": "Zr 99%"}, {"frequency_cm-1": 172, "symmetry": "Bg", "kinetic_energy_and_motion": "Zr 100%"}, {"frequency_cm-1": 184, "symmetry": "Ag", "kinetic_energy_and_motion": "Zr 99%"}, {"frequency_cm-1": 187, "symmetry": "Bg", "kinetic_energy_and_motion": "Zr 98%"}, {"frequency_cm-1": 233, "symmetry": "Ag", "kinetic_energy_and_motion": "Zr 96%"}, {"frequency_cm-1": 273, "symmetry": "Ag", "kinetic_energy_and_motion": "Zr 100%"}, {"frequency_cm-1": 458, "symmetry": "Ag", "kinetic_energy_and_motion": "N 97%; stretches Zr–N"}, {"frequency_cm-1": 506, "symmetry": "Ag", "kinetic_energy_and_motion": "N 97%; stretches Zr–N"}, {"frequency_cm-1": 522, "symmetry": "Bg", "kinetic_energy_and_motion": "N 98%; stretches Zr–N"}], "optical_modes_by_where_symmetry_allows_them": {"Raman": "6Ag + 3Bg", "infrared": "3Au + 6Bu"}}, "ground_state": {"method": "r²SCAN", "program": "dft", "energy_above_hull_meV_per_atom": 1, "magnetic_order": "none"}, "notes_on_the_results": {"notes": ["In r²SCAN the crystal has no gap, so any laser would be in resonance.", "A separate calculation of its harmonic spectrum, by frozen waves, found no imaginary mode at its own wavevectors."]}, "run_times": {"this_property": ["r²SCAN DFPT Γ-point phonons with their ground state (7 atoms, 972 k-points): 22 min on 16 vCPUs (Intel Xeon)."]}}